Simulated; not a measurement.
{"material": "amorphous Si₆₀K₂₁Ca₁₉ oxide", "family": "silicate glasses and oxynitrides", "design": {"base": "Si", "second": "K", "second_percent": 21, "third": "Ca", "third_percent": 19, "fourth": null, "fourth_percent": 0, "nitrogen": 0}, "nominal_atomic_percent": {"Ca": 7.62, "K": 8.42, "O": 59.92, "Si": 24.05}, "method": "One cell of this glass, which learned potentials quenched from the melt and DFT then relaxed. One cell's values scatter about the glass's. Springs kept the hot anions from pairing. So fast a quench leaves more disorder than a real glass has, and the composition may really crystallise or unmix. VASP then calculated the cells in r²SCAN+rVV10 at one k-point, without spin. A cell counts as relaxed if no force is over 0.15 eV/Å. A learned potential proposes how the ions follow a strain or a field, and directions in which it slides are pinned. That can leave one cell's modulus a fifth too high. The moduli are Voigt's averages, an upper bound. Neighbours are counted within 1.32 times the cation's usual distance to its three nearest anions, and their means are over the cations. The mean bond length averages each kind of bond's median. The formation energy is from the elements' crystals and molecules, whose runs had their own cutoff and k-meshes, with no correction. The electrons' responses are plain r²SCAN's. The spectrum is of independent electrons on a finer mesh, with the empty bands raised by HSE06's shift. Tauc's line is fitted where α is 30,000 to 200,000 per cm, and no gap is given where it ends well below the cells' lowest transitions. The index is at 633 nm, from ε∞ in a finite field, with that spectrum's dispersion.", "check_against_measurements": {"summary": "Against measurements on dense films and bulk glasses of oxides and oxynitrides, this method's mean error, and its root-mean-square error in a change, were: density 1% low and 5% (45 cases); Young's modulus 18% low and 21% (29 cases); index 1% high and 3% (34 cases); dielectric constant κ 3% low and 37% (76 cases); Tauc gap 13% low and 23% (31 cases, and 1 with no value). Over amorphous materials of all sorts, they were 1% high and 2% for 50 bond lengths, and 1% high and 13% for 53 coordination numbers. No formation energy or thermal conductivity was compared.", "properties": {"density": {"bar": "met", "least_change_taken_as_resolved": "12%"}, "Young's modulus": {"bar": "missed, with an error in a change of 21% (23% among films), against a bar of 11% and 64% for predicting no change", "least_change_taken_as_resolved": "26%"}, "refractive index": {"bar": "missed, with an error in a change of 4.1% among films, against a bar of 3.5% and 19% for predicting no change", "least_change_taken_as_resolved": "7%"}, "dielectric constant κ": {"bar": "missed, with an error in a change of 37% (45% among films), against a bar of 15% and 90% for predicting no change", "least_change_taken_as_resolved": "57%"}, "Tauc gap": {"bar": "missed, with an error in a change of 23%, against a bar of 9% and 39% for predicting no change", "least_change_taken_as_resolved": "26%"}, "mean bond length": {"bar": "missed, with an error in a change of 2.7% among films, against a bar of 2% and 22% for predicting no change", "least_change_taken_as_resolved": "4%"}, "mean coordination number": {"bar": "missed, with an error in a change of 13% (15% among films), against a bar of 10% and 69% for predicting no change", "least_change_taken_as_resolved": "17%"}}}, "atoms_in_the_cell": {"Ca": 7, "K": 8, "O": 59, "Si": 24}, "density_g_per_cm3": 2.283, "youngs_modulus_gpa": 37.717, "mean_coordination": 4.821, "mean_bond_length_angstrom": 2.125, "formation_energy_ev_per_atom": -2.959, "static_dielectric_constant": 5.849, "refractive_index": 1.494, "tauc_gap_ev": 6.191, "bulk_modulus_gpa": 29.843, "shear_modulus_gpa": 14.626, "electronic_dielectric_constant": 2.203, "hse06_gap_between_levels_at_gamma_ev": 5.389, "failures": [], "structure_from_the_learned_potential": {"cubic_cell_side_angstrom": 11.797, "positions_angstrom": {"Ca": [[0.234, 4.389, 11.043], [1.542, 0.316, 5.713], [5.69, 2.859, 2.911], [8.673, 4.26, 1.224], [10.03, 9.192, 5.013], [4.827, 10.608, 7.139], [6.675, 7.837, 6.121]], "K": [[4.87, 2.892, 7.329], [1.114, 8.441, 8.335], [2.167, 5.532, 2.554], [8.897, 2.401, 8.973], [1.107, 3.473, 7.85], [8.259, 11.439, 0.762], [6.308, 5.858, 9.827], [0.677, 9.023, 0.789]], "O": [[10.703, 3.374, 0.945], [6.987, 1.355, 10.642], [2.587, 7.846, 3.805], [3.877, 5.277, 11.352], [6.975, 10.676, 9.998], [2.721, 0.355, 0.187], [6.084, 0.667, 8.147], [8.822, 11.133, 3.63], [11.121, 11.538, 4.865], [3.446, 9.734, 11.21], [9.045, 1.493, 4.928], [4.706, 8.857, 5.364], [2.481, 3.084, 0.122], [0.698, 10.783, 9.96], [8.122, 8.304, 9.516], [10.668, 0.44, 9.51], [5.525, 8.463, 10.116], [1.655, 2.53, 5.357], [6.542, 10.358, 2.713], [4.196, 4.037, 1.894], [7.792, 9.087, 4.702], [10.903, 3.199, 5.601], [8.477, 6.07, 2.584], [5.087, 2.947, 11.413], [0.705, 1.483, 1.222], [10.363, 1.271, 2.689], [0.282, 3.234, 3.163], [1.411, 6.198, 0.116], [3.911, 9.985, 3.029], [4.94, 0.614, 3.194], [7.593, 3.933, 11.013], [7.156, 2.487, 1.298], [1.057, 1.683, 10.356], [9.059, 3.996, 3.94], [3.062, 7.426, 10.132], [3.548, 9.474, 8.553], [8.72, 5.549, 7.895], [6.454, 9.256, 7.769], [6.239, 5.224, 7.202], [4.643, 0.118, 10.213], [0.582, 7.594, 5.657], [1.112, 0.754, 7.863], [7.885, 5.878, 5.309], [5.023, 11.197, 0.883], [1.869, 5.093, 9.603], [10.354, 9.663, 8.95], [8.345, 3.51, 6.427], [0.807, 5.05, 4.933], [10.677, 4.395, 9.291], [5.694, 2.26, 5.012], [6.453, 11.429, 5.088], [2.103, 9.774, 5.065], [9.28, 8.304, 6.991], [11.251, 5.695, 7.064], [10.328, 10.336, 11.582], [11.788, 8.859, 3.468], [3.931, 0.273, 5.669], [10.31, 6.35, 4.594], [10.406, 7.086, 9.111]], "Si": [[3.905, 8.791, 9.925], [2.505, 6.015, 10.739], [0.519, 3.42, 4.758], [9.329, 3.028, 5.233], [1.186, 8.519, 4.409], [6.713, 2.711, 11.547], [3.945, 3.856, 0.343], [10.804, 10.672, 10.146], [1.769, 1.625, 0.027], [8.911, 5.665, 4.027], [11.595, 6.155, 5.572], [7.377, 10.489, 4.113], [11.363, 2.354, 1.985], [0.537, 0.503, 9.297], [9.476, 8.35, 8.566], [6.186, 0.295, 9.666], [6.772, 9.2, 9.316], [7.716, 5.008, 6.732], [5.064, 10.961, 2.459], [9.957, 0.446, 4.055], [5.225, 0.757, 4.865], [10.272, 5.627, 8.393], [3.942, 11.239, 11.48], [3.526, 9.128, 4.369]]}}, "structure_relaxed_by_dft": {"cubic_cell_side_angstrom": 11.717, "positions_angstrom": {"Ca": [[0.258, 4.265, 10.91], [1.512, 0.32, 5.674], [5.915, 3.005, 3.026], [8.639, 4.335, 1.052], [9.909, 9.107, 4.985], [4.813, 10.559, 7.075], [6.361, 7.666, 6.016]], "K": [[4.77, 2.901, 7.387], [1.114, 8.376, 8.209], [2.197, 5.475, 2.511], [8.841, 2.295, 8.84], [1.108, 3.466, 7.724], [8.21, 11.386, 0.828], [6.17, 5.811, 9.777], [0.714, 8.922, 0.794]], "O": [[10.579, 3.269, 0.848], [6.967, 1.303, 10.575], [2.511, 7.87, 3.653], [3.869, 5.25, 11.359], [6.96, 10.57, 9.861], [2.749, 0.342, 0.221], [6.087, 0.678, 8.05], [8.742, 10.98, 3.68], [11.04, 11.457, 4.877], [3.475, 9.64, 11.155], [8.927, 1.457, 4.923], [4.581, 8.846, 5.267], [2.501, 3.067, 0.286], [0.777, 10.756, 9.986], [8.103, 8.208, 9.424], [10.65, 0.462, 9.501], [5.509, 8.37, 10.023], [1.601, 2.499, 5.256], [6.461, 10.243, 2.742], [4.345, 4.019, 1.947], [7.657, 8.952, 4.764], [10.77, 3.213, 5.531], [8.331, 6.027, 2.526], [5.058, 2.903, 11.311], [0.693, 1.417, 1.254], [10.233, 1.22, 2.678], [0.181, 3.246, 3.088], [1.361, 6.11, 0.082], [3.809, 10.067, 2.959], [5.008, 0.708, 3.168], [7.533, 3.903, 10.827], [7.17, 2.521, 1.261], [1.117, 1.733, 10.332], [8.861, 3.938, 3.892], [3.047, 7.341, 10.046], [3.532, 9.396, 8.476], [8.648, 5.553, 7.843], [6.404, 9.116, 7.652], [6.139, 5.277, 7.148], [4.624, 0.089, 10.09], [0.555, 7.553, 5.557], [1.16, 0.777, 7.84], [7.772, 5.853, 5.258], [5.079, 11.173, 0.848], [1.949, 4.962, 9.529], [10.365, 9.573, 9.056], [8.23, 3.505, 6.403], [0.795, 5.022, 4.866], [10.606, 4.286, 9.179], [5.686, 2.294, 5.077], [6.388, 11.351, 5.103], [1.996, 9.756, 4.974], [9.47, 8.273, 6.989], [11.178, 5.668, 7.009], [10.329, 10.362, 11.648], [11.602, 8.804, 3.377], [3.884, 0.294, 5.607], [10.193, 6.258, 4.531], [10.383, 6.978, 9.137]], "Si": [[3.891, 8.707, 9.85], [2.506, 5.931, 10.673], [0.466, 3.403, 4.675], [9.192, 3.001, 5.197], [1.101, 8.493, 4.3], [6.688, 2.683, 11.436], [3.986, 3.818, 0.417], [10.802, 10.641, 10.197], [1.795, 1.614, 0.102], [8.778, 5.615, 3.965], [11.489, 6.115, 5.505], [7.279, 10.357, 4.152], [11.223, 2.292, 1.942], [0.596, 0.537, 9.284], [9.516, 8.281, 8.571], [6.177, 0.275, 9.566], [6.751, 9.086, 9.198], [7.625, 5.013, 6.701], [5.05, 10.969, 2.434], [9.858, 0.409, 4.062], [5.202, 0.804, 4.855], [10.206, 5.564, 8.338], [3.961, 11.157, 11.395], [3.421, 9.156, 4.257]]}}, "run_times": ["melt and quench on the learned potential PET-MAD-S 1.6 (with VASP's single points, to correct its pressure), 6 runs (97 to 101 atoms): 4,180 to 4,886 s each on 4 vCPUs (Intel Xeon).", "r²SCAN+rVV10 relaxation in VASP, 6 runs (97 to 101 atoms): 329 to 1,435 s each on 16 vCPUs (AMD EPYC, Intel Xeon).", "r²SCAN response to a field in VASP, 4 runs (97 to 101 atoms): 962 to 2,246 s each on 16 vCPUs (AMD EPYC, Intel Xeon).", "r²SCAN response to a field in VASP (again, by damped steps, as the Born charges had missed their sum rule), 2 runs (98 to 100 atoms): 1,290 to 2,530 s each on 16 vCPUs (AMD EPYC, Intel Xeon).", "r²SCAN+rVV10 force constants in VASP, 4 runs (97 to 101 atoms): 521 to 732 s each on 16 vCPUs (AMD EPYC, Intel Xeon).", "r²SCAN+rVV10 elastic constants in VASP, 6 runs (97 to 101 atoms): 994 to 1,641 s each on 16 vCPUs (AMD EPYC).", "HSE06 levels in VASP, 4 runs (97 to 101 atoms): 164 to 233 s each on 16 vCPUs (AMD EPYC, Intel Xeon).", "r²SCAN optical spectrum in VASP, 4 runs (97 to 101 atoms): 440 to 1,140 s each on 16 vCPUs (AMD EPYC, Intel Xeon)."]}